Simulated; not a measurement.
{"formula": "GaNpSn2Br8", "space_group": "P2/m", "property": "Mössbauer parameters", "of": {"nucleus": "237Np"}, "method": {"name": "r²SCAN", "program": "dft", "known_error": "In our tests its isomer shifts missed 6 measured ones by 6 mm/s on average, of a range of 92."}, "notes": ["The parameters are for atoms at rest. They are calculated with harder PAW data than usual. Velocities are for the γ ray of 59.54 keV. They are calculated without the U, on the structure and in the magnetic order that r²SCAN+U gave. The coupling is eQVzz, for the ground level's tabulated quadrupole moment Q of +3886 mb (Stone, IAEA, INDC(NDS)-0833, 2021).", "The isomer shift is against NpAl₂, from the density at the nucleus by a straight line that is fitted to the measured shifts of 6 sites. So few sites, of which only one is in a metal, make the known error itself unsure. The one of Np(VI) was missed by 16 mm/s when it was left out of the fit. We haven't compared this nucleus's calculated couplings with measured ones.", "Spin–orbit coupling is left out, which can move the gradients at and beside Np and Sn. In our tests it moved some heavy elements' by next to nothing, and Bi's in Bi₂Se₃ by over half.", "The gradients are those of the magnetic state, whose order, uneven filling of the orbitals or slight distortion can give a site a gradient or an asymmetry that the structure's symmetry forbids.", "The remaining notes are on the crystal's structure and ground state.", "The ground state's moments on neptunium are the spins alone, without the orbital moments that spin–orbit coupling brings. The real moments on neptunium, and their order, may be quite different, or they may vanish.", "With spin–orbit coupling a gap in r²SCAN+U is usually too narrow, so it needn't be nearer the real one than the gap without.", "r²SCAN+U can choose the wrong magnetic order, or give one to a crystal that really has none."], "caution": "The crystal's structure or ground state is in some doubt; see the notes after the results.", "structure": {"cell": {"a": 6.874, "b": 8.858, "c": 7.114, "beta": 91.03}, "sites": [["Ga", "1a", 0, 0, 0], ["Np", "1b", 0, 0.5, 0], ["Sn", "2l", 0.5, 0.2421, 0.5], ["Br", "2m", 0.2688, 0, 0.6466], ["Br", "2n", 0.2404, 0.5, 0.6671], ["Br", "4o", 0.2484, 0.2616, 0.1522]], "relaxed_in": "r²SCAN+U (U = 1 eV on Np)", "starting_structure": "a calculated one from the Alexandria database"}, "values": {"sites": {"Np": {"isomer_shift_mm_per_s": 29, "quadrupole_coupling_mm_per_s": null}}}, "ground_state": {"method": "r²SCAN+U", "program": "dft", "energy_above_hull_meV_per_atom": 71, "magnetic_order": "ferromagnetic", "kind_of_order_is_decided_in_this_method": false}, "notes_on_the_results": {"notes": ["At Np the calculation gives a quadrupole coupling eQVzz of −11.08 mm/s, from Vzz = −5.66 at 45° to its shortest bond (to Br) and η = 0.94, with Vzz in 10²¹ V/m².", "No quadrupole coupling is given as a value, since the f shell may be partly filled, and this calculation can't be relied on for which of its orbitals are filled.", "No hyperfine field is given, since at Np it usually comes mostly from the 5f electrons' orbital moment, which needs spin–orbit coupling.", "The remaining notes are on the crystal's structure and ground state.", "The magnetic order is undecided, since the lowest states are too close to rank with confidence.", "The gap depends on the order: in r²SCAN+U and on the same k-points, another state, with opposed spins and no net moment, has a gap that is 0.10 eV wider.", "The electrons with a U may settle in several states, and this is the lowest that a search found in this cell."]}, "run_times": {"this_property": ["r²SCAN single point (12 atoms, 24 k-points, spin-polarised): 84 s on 4 vCPUs (Intel Xeon).", "r²SCAN single point (12 atoms, 96 k-points, spin-polarised): 80 s on 16 vCPUs (Intel Xeon).", "r²SCAN single point with electric field gradients (12 atoms, 96 k-points, spin-polarised, 800 eV cutoff): 3.1 min on 16 vCPUs (Intel Xeon).", "Together these used 77 vCPU-minutes."]}}